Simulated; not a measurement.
{"formula": "SrCu9Al4", "space_group": "I4/mcm", "property": "plasma frequency and Fermi velocity", "method": {"name": "r²SCAN", "program": "The DFT code and BoltzTraP2 26.3.1", "known_error": "In our tests on 28 metals, its plasma frequencies missed the measured ones by 13% in the median and were mostly too high, most of all in the magnets Fe and FeSn, at 1.7 and 2.6 times the measured."}, "notes": ["BoltzTraP2 interpolated the bands from 2393 irreducible k-points. The sums over the Fermi surface are at 300 K, without spin–orbit coupling. The plasma frequency is Drude's, unscreened. All electrons are taken to have one mean free path λ, which isn't calculated. Correlations that make electrons heavier are left out."], "values": {"plasma_frequency_eV": 4.38, "rms_fermi_velocity_1e5_m_per_s": 4.92, "resistivity_times_mean_free_path_1e-16_ohm_m2": 13.6, "lowest_plasma_frequency_eV": 3.95, "highest_plasma_frequency_eV": 5.13, "resistivity_times_mean_free_path_along_best_axis_1e-16_ohm_m2": 10.2, "resistivity_times_mean_free_path_along_worst_axis_1e-16_ohm_m2": 16.2}, "structure": {"cell": {"a": 8.305, "c": 11.7}, "sites": [["Sr", "4a", 0, 0, 0.25], ["Cu", "4d", 0, 0.5, 0], ["Cu", "16k", 0.0603, 0.2054, 0], ["Cu", "16l", 0.1138, 0.6138, 0.3217], ["Al", "16l", 0.1814, 0.6814, 0.1195]], "relaxed_in": "r²SCAN", "starting_structure": "a calculated one from the Alexandria database"}, "ground_state": {"method": "r²SCAN", "program": "dft", "energy_above_hull_meV_per_atom": 0, "magnetic_order": "none"}, "notes_on_the_results": {"notes": ["The plasma frequency is 3.95 eV in the ab plane and 5.13 along c, with a root mean square of 4.38. On their own k-mesh, these sums have 0.44 states per eV and atom at the Fermi level.", "The resistivity times λ is 16.2 × 10⁻¹⁶ Ω m² in the ab plane and 10.2 along c, with a harmonic mean of 13.6."]}, "run_times": {"this_property": ["r²SCAN single point with band energies, 18 runs (28 atoms, 5×5×5 k-mesh): from 28 s (bands at 27 k-points) to 3.5 min (bands at 399 k-points) on 16 vCPUs, summing to 32 min.", "BoltzTraP2, band interpolation and Boltzmann transport, 6 runs (28 atoms, 11 bands): from 4 s (27 irreducible k-points) to 51 s (2,393 irreducible k-points) on 4 vCPUs (AMD EPYC), summing to 87 s.", "Together these used 8.5 vCPU-hours."]}}